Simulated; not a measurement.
{"formula": "Sr2BiFeO6", "space_group": "P2_1/c", "property": "magnetocrystalline anisotropy and orbital moments", "method": {"name": "r²SCAN with spin–orbit coupling, in the projected form, by second variation, without the spins' canting", "program": "dft", "known_error": "On insulators with first-row d³ or high-spin d⁵ ions in our tests, it missed the measured anisotropy by up to 0.35 meV per magnetic atom. On eight of those in the DFT code, second variation missed by up to 0.13 meV, which was half of that crystal's measured value, and gave the wrong sign for one with a tiny anisotropy. r²SCAN has no unique form for spins that can tilt. On 60 random magnets with small cells, in the DFT code but with older PAW data and coarser k-meshes, the spin–orbit part in its multicollinear form, which we trust less, differed from the projected form's by a median of 21%, and had the other sign for 6."}, "notes": ["These values belong to the calculated collinear order, which may well not be the real one, and another order would have others.", "With so heavy an element, second variation can be a third off a self-consistent result.", "The anisotropy is for 0 K, and includes the dipolar energy. We haven't tested the orbital moments against measurements.", "An element's sites are numbered as they come in the structure.", "The remaining notes are on the crystal's structure and ground state.", "In our tests on oxides, the gap in r²SCAN with a U missed measured ones by 0.5 eV on average, and was about as often too wide as too narrow.", "r²SCAN+U can choose the wrong magnetic order, or give one to a crystal that really has none."], "caution": "Some of these results are doubtful; see the notes after them.", "values": {"anisotropy_constant_MJ_per_m3": 0.009, "anisotropy_energy_meV_per_magnetic_atom": 0.0074, "hard_axis": "[0.77 0 1]", "direction_is_clear_of_the_known_error": false, "orbital_moments_μB": {"spins along b": {"Fe": 0.014}, "spins along [1 0 0.10]": {"Fe": 0.015}}}, "structure": {"cell": {"a": 5.726, "b": 5.735, "c": 9.886, "beta": 125.24}, "sites": [["Sr", "4e", 0.2567, 0.0287, 0.7507], ["Bi", "2a", 0, 0, 0], ["Fe", "2d", 0.5, 0, 0.5], ["O", "4e", 0.1898, 0.013, 0.2559], ["O", "4e", 0.2571, 0.7122, 0.0349], ["O", "4e", 0.3237, 0.2223, 0.0354]], "relaxed_in": "r²SCAN+U (U = 2.5 eV on Fe)", "starting_structure": "a calculated one from the Alexandria database"}, "ground_state": {"method": "r²SCAN+U", "program": "dft", "energy_above_hull_meV_per_atom": 0, "magnetic_order": "antiferromagnetic"}, "notes_on_the_results": {"notes": ["In the calculated order, spins are opposed in 2/3 of the Fe–Fe pairs at 5.72 Å and in none at 8.07 Å. The real crystal's pattern can be another.", "Spin–orbit coupling is added to the collinear state by second variation. In r²SCAN the spin moments within atomic spheres are Fe ±3.82, O1 ±0.03, O2 ±0.07, O3 ±0.07 μB. This calculation leaves out the U, so its moments and gap differ from the ground state's. Without spin–orbit coupling, and on a rough k-mesh, the gap is about 0.8 eV.", "The easiest direction comes out as b. Spins along [1 0 0.10] cost 0.007 meV per magnetic atom more, and along [0.77 0 1], the hardest, 0.717. The barrier between the first two is K = 0.009 MJ/m³, to within about 0.008 from the k-points and their smearing. K is too near its error, so which direction is easier isn't settled.", "In meV per magnetic atom, the energy along [1 0 0.10] less that along b is made of +0.0063 from spin–orbit coupling in second variation and +0.0011 from the dipolar fields between the atoms (without a sample's shape). Half the change in each element's spin–orbit energy is Sr −0.0044, Bi +0.0152, Fe −0.0018, O −0.0017. That splits what two elements cause together equally between them, and would add up to the first part if second order were exact.", "Orbital moments are means over a site's atoms, projected on orthogonalised (Löwdin) atomic orbitals, in second variation, and positive where parallel to the atom's spin.", "The dipolar part is summed over the spin density of the run without spin–orbit coupling. It leaves out each atom's field on itself, taking an atom to be all the points that lie nearest to it. With touching spheres as the atoms, it would be +0.0017 meV per magnetic atom, in place of +0.0011.", "In its projected form, r²SCAN sees the spin density only along the direction that is being tested, so a tilt of the spins away from that direction has no exchange field. Symmetry lets the spins cant when they lie along some of these directions. The projected form leaves out the energy of that canting, which can exceed the whole anisotropy, and reverse its sign. Second variation in the multicollinear form, which includes canting but can also give an ion a false anisotropy, above all one of spin ½, would make the whole energy along [1 0 0.10] less that along b +0.0083 meV per magnetic atom, in place of +0.0074.", "The finest k-mesh has 480 points, with a smearing of 0.05 eV. The directions are compared by their free energies at that smearing. The PAW data and the cutoff, of 594 eV, are the defaults of the DFT code."]}, "run_times": {"this_property": ["r²SCAN single point, 2 runs (20 atoms, spin-polarised): 17 s (36 k-points) and 22 s (60 k-points) on 8 vCPUs (Intel Xeon).", "NumPy and SciPy, dipolar sum over the spin density: 9 s on 8 vCPUs (Intel Xeon).", "r²SCAN single point with force-theorem magnetic anisotropy, continued from the converged state, 2 runs (20 atoms, 60 k-points, 480-point k-mesh for the non-self-consistent bands, spin-polarised): 3.9 to 5.1 min each on 8 vCPUs (Intel Xeon).", "Together these used 78 vCPU-minutes."]}}